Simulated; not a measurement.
{"formula": "MgHg2S3", "space_group": "Imm2", "property": "point defect", "of": {"defect": "Mg vacancy"}, "method": {"name": "HSE06 supercell at one k-point, with the atoms held where r²SCAN+rVV10 left them after a search in PBEsol, and corrected for its size", "program": "VASP 6.6.1, with our DFT code for the band gap and the permittivities, and pydefect 0.10.1 for the correction"}, "notes": ["Charges from +4 to −2 were calculated, in a supercell of 48 atoms whose images lie 10.1 Å apart. There, at one mean-value k-point, away from Γ, VASP relaxed 46 defect structures with PBEsol, and then, with r²SCAN+rVV10, the best at each charge that the defect held. A relaxation stops, often at its first step in the second functional, once it is predicted to gain under 4 meV more in the first or 8 meV in the second, and that gain is counted. One that runs out of steps may have up to 50 meV left. The size correction (after Kumagai and Oba) uses a static permittivity of 13.0 to 15.6 by axis.", "At a charge of 0 or above, the vacancy's holes can bond the anions around it in many ways. So further starting structures brought those anions together, or moved one towards the empty site. The most promising new structures, if any, were also relaxed in r²SCAN+rVV10, and count where it finds them clearly lower. A still lower one isn't ruled out.", "Only the nearest neighbours are listed, so longer bonds may be left out.", "The remaining notes are on the crystal's structure and ground state.", "Without spin–orbit coupling, a narrow gap in r²SCAN+rVV10 of a compound of Sb, Te, Hg or Tl can be too wide as well as too narrow."], "caution": "Some of these results are doubtful; see the notes after them.", "structure": {"cell": {"a": 4.125, "b": 12.313, "c": 5.781}, "sites": [["Mg", "2a", 0, 0, 0], ["Hg", "4d", 0, 0.3348, 0.0057], ["S", "2b", 0, 0.5, 0.2739], ["S", "4d", 0, 0.161, 0.2455]], "relaxed_in": "r²SCAN+rVV10", "starting_structure": "a calculated one from the Alexandria database"}, "values": {"host_band_gap_eV": 1.54, "stable_charges": [4, 2, 0, -2], "transition_levels": [{"charges": "+4/+2", "above_valence_band_eV": 0.62, "below_conduction_band_eV": 0.92}, {"charges": "+2/0", "above_valence_band_eV": 0.93, "below_conduction_band_eV": 0.61}, {"charges": "0/-2", "above_valence_band_eV": 0.97, "below_conduction_band_eV": 0.57}]}, "ground_state": {"method": "r²SCAN+rVV10", "program": "our DFT code", "energy_above_hull_meV_per_atom": 54, "magnetic_order": "none"}, "notes_on_the_results": {"notes": ["VASP then ran HSE06 on seven of the defect's structures and on the perfect cell, with the atoms held. Those are the states that were stable in r²SCAN or might become so, and the hybrid hasn't tested any other charge. The valence-band top is the perfect cell's highest level, moved by r²SCAN's step from its k-point to the true top, and the gap of 1.5 eV is HSE06's by our DFT code. These values leave out spin–orbit coupling, which narrows the ground state's gap by 0.02 eV.", "As the Fermi level rises through the gap, the defect's charge goes from +4 to +2, then 0, then −2. (+4/+2) lies 0.62 eV above the valence-band top and 0.92 eV below the conduction-band bottom. It takes more than one electron at once (negative U), and there the charge +3 lies 0.44 eV higher. (+2/0) lies 0.93 eV above the valence-band top and 0.61 eV below the conduction-band bottom. It takes more than one electron at once (negative U), and there the charge +1 lies 0.41 eV higher. (0/−2) lies 0.97 eV above the valence-band top and 0.57 eV below the conduction-band bottom. It takes more than one electron at once (negative U), and there the charge −1 lies 0.63 eV higher.", "Counting from the valence-band top, the study from r²SCAN+rVV10's energies, in the same gap, has (+4/+2) at 0.44 eV; (+2/0) at 0.79 eV; (0/−2) at 0.81 eV.", "At a charge of −2, its 4 nearest S (at first 2.44 Å away) move about 0.2 Å inwards. At a charge of 0, one S atom nearby moves 1.0 Å towards the site, and then has 1 S at 2.09 Å, while one other S atom moves 0.9 Å. At a charge of +2, one S atom nearby moves 2.3 Å, into the empty site, and then has 2 S at 2.09 Å. At a charge of +4, one S atom nearby moves 2.1 Å, into the empty site, and then has 2 S at 1.99 to 2.12 Å, while one other S atom moves 2.0 Å towards the site, and 4 atoms have between them formed 3 S–S bonds of 1.99 to 2.12 Å.", "Another form of this crystal is 1 meV per atom lower, so this one may be unstable to a distortion that this supercell can't hold."], "on_the_method": {"known_error": "This sort of defect wasn't checked systematically, but donors' levels deeper than 0.1 eV were 0.3 eV from measured ones on average, and anion vacancies' 0.5 eV."}}, "run_times": {"this_property": ["Our DFT code, r²SCAN single point, 2 runs (6 atoms): 4 s (64 k-points) and 12 s (243 k-points) on 4 vCPUs (Intel Xeon 6975P-C).", "Our DFT code, r²SCAN single point with band energies (6 atoms, 144 k-points, bands at 162 k-points): 7 s on 16 vCPUs (AMD EPYC).", "Our DFT code, r²SCAN single point with band energies (6 atoms, 144 k-points, bands at 4 k-points): 7 s on 4 vCPUs (Intel Xeon Platinum 8488C).", "Our DFT code, HSE06 single point (6 atoms, 135 k-points): 48 s on 16 vCPUs (AMD EPYC).", "Our DFT code, r²SCAN single point with band energies (6 atoms, 135 k-points, bands at 4 k-points): 10 s on 4 vCPUs (AMD EPYC).", "Our DFT code, r²SCAN DFPT Γ-point phonons, permittivity and Born charges with their ground state (6 atoms, 144 k-points, 972-point k-mesh for the density and further k-points of its own for the field's response): 58 s on 16 vCPUs (AMD EPYC).", "pydefect, finite-size charge corrections, 50 runs: 2 to 3 s each on 4 vCPUs (AMD EPYC), summing to 2.1 min.", "Its runs, timed or not, include those on the perfect crystal, and the semilocal search for the defect's structures."]}}